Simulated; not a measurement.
{"formula": "Cd3BeTe4", "space_group": "I-42m", "property": "point defect", "of": {"defect": "F on Te's site"}, "method": {"name": "r²SCAN+rVV10 supercell at one k-point, searched from several starting structures in PBEsol, corrected for its size, and set against HSE06's band edges", "program": "VASP 6.6.1, with our DFT code for the band edges and the permittivity, and pydefect 0.10.1 for the correction"}, "notes": ["Charges from +1 to −3 were calculated, in a supercell of 48 atoms whose images lie 11.8 Å apart. There, at one mean-value k-point, away from Γ, VASP relaxed 20 defect structures with PBEsol, and then, with r²SCAN+rVV10, the best at each charge that the defect held. A relaxation stops, often at its first step in the second functional, once it is predicted to gain under 4 meV more in the first or 8 meV in the second, and that gain is counted. One that runs out of steps may have up to 50 meV left. The size correction (after Kumagai and Oba) uses a static permittivity of 10.1 to 10.4 by axis.", "F₂ is taken as no richer than at 1000 K and 1 bar, and all else is at 0 K.", "The remaining notes are on the crystal's structure and ground state.", "The gap in r²SCAN+rVV10 is typically 20 to 30% too narrow, by our tests.", "With spin–orbit coupling a gap in r²SCAN+rVV10 is usually too narrow, so it needn't be nearer the real one than the gap without."], "caution": "Some of these results are doubtful; see the notes after them.", "structure": {"cell": {"a": 6.305, "c": 12.496}, "sites": [["Cd", "2a", 0, 0, 0], ["Cd", "4d", 0, 0.5, 0.25], ["Be", "2b", 0, 0, 0.5], ["Te", "8i", 0.2248, 0.2248, 0.3857]], "relaxed_in": "r²SCAN+rVV10", "starting_structure": "a calculated one from the Alexandria database"}, "values": {"host_band_gap_eV": 2.07, "stable_charges": [1, -1], "transition_levels": [{"charges": "+1/-1", "above_valence_band_eV": 0.97, "below_conduction_band_eV": 1.09}], "formation_energy_with_fermi_level_at_valence_band_top_eV": {"+1": 1.29, "0": 2.7, "-1": 3.24, "-2": 5.54, "-3": 8.13}, "formation_energy_with_fermi_level_in_mid_gap_eV": 2.2, "growth_for_these_energies": {"favours_the_defect": "most", "chemical_potentials_from_elements_at_0_K_eV": {"F": -5.29, "Te": -0.92}, "in_equilibrium_with": ["the phases into which the crystal would decompose, in its place", "elemental Be", "solid BeTe from the Materials Project", "solid BeF₂ from the Materials Project"]}, "capture_of_a_carrier": {"charge_before": 0, "captures": "hole", "zero_phonon_line_eV": 1.41, "relaxation_energy_eV": 1.05, "mean_phonon_energy_meV": 17, "huang_rhys_factor": 60.5, "classical_barrier_to_nonradiative_capture_eV": 0.03, "emission_peak_if_radiative_eV": null, "emission_width_at_300_K_eV": null}}, "ground_state": {"method": "r²SCAN+rVV10", "program": "our DFT code", "energy_above_hull_meV_per_atom": 15, "magnetic_order": "none"}, "notes_on_the_results": {"notes": ["Aligned by the mean electrostatic potential, HSE06's valence-band top lies 0.23 eV below r²SCAN+rVV10's, and its conduction-band bottom 0.15 eV above r²SCAN+rVV10's, whose gap is 1.68 eV with the supercell's settings. These values leave out spin–orbit coupling, which narrows the ground state's gap by 0.27 eV. Unless it is said below, a deep level stays put while those edges move, so its depth changes by that edge's shift.", "The level (+1/−1) takes more than one electron at once (negative U), and there the charge 0 lies 0.43 eV higher.", "At a charge of +1, it has 1 Be at 1.45 Å, where Te had 1 Be at 2.46 Å and 3 Cd at 2.81 to 2.84 Å (of which 3 Cd are now 3.41 to 3.68 Å away), and lies 0.7 Å off the site. At a charge of −1, it has 1 Be at 1.47 Å and 2 Cd at 2.74 to 2.86 Å, where Te had 1 Be at 2.46 Å and 3 Cd at 2.81 to 2.84 Å (of which 1 Cd is now 3.09 Å away), and lies 1.1 Å off the site, and 3 Cd atoms have moved 0.7 to 0.9 Å towards the defect's site.", "At a charge of −3 it or the atoms near it can rearrange, but the best such structure that was found misses being stable by 0.76 eV where it comes nearest: it has 1 Be at 1.45 Å and 2 Cd at 2.81 to 2.94 Å, where Te had 1 Be at 2.46 Å and 3 Cd at 2.81 to 2.84 Å (of which 1 Cd is now 3.02 Å away), and lies 1.2 Å off the site, and 3 Cd atoms have moved 0.9 to 1.1 Å towards the defect's site.", "These energies put the crystal 15 meV per atom above its competing phases of other formulas, which is within the functional's error, so it is taken as level with them, which narrows the chemical potentials' range or fixes them.", "At a charge of 0 the defect can capture a hole from the valence-band top, which frees 1.41 eV. The atoms then move, by 14.9 amu^½ Å in mass-weighted distance, and give 1.05 eV to phonons, so the emission peaks at 0.36 eV. Of that relaxation, 0.08 eV is the correction for the cell's size, mostly for the ions' polarisation beyond it. The motion and its forces are only those within the cell. By the forces that set off that motion, the phonons' mean energy is 17 meV, and so the Huang–Rhys factor is 60. That makes the band 0.32 eV wide at half its height in the cold, and 0.56 eV at 300 K. The two states' parabolas cross 0.03 eV up, which is the classical barrier to capture without light. Any error in HSE06's gap passes into these energies. This capture is at the level (+1/0), 1.41 eV above the valence-band top and 0.66 eV below the conduction-band bottom. That isn't among the levels above, since the state at a charge of 0 misses being stable by 0.43 eV where it comes nearest. In that state, with one unpaired electron and 38% of the atoms' spin on two Cd, it has 1 Be at 1.46 Å and 2 Cd at 2.79 to 3.01 Å, where Te had 1 Be at 2.46 Å and 3 Cd at 2.81 to 2.84 Å (of which 1 Cd is now 3.28 Å away), and lies 0.8 Å off the site. Stiff modes rule the phonons' mean energy, so the Huang–Rhys factor is a lower bound. By these energies so much of what the capture frees goes to phonons that it would hardly give light, so its peak and width are only for information. In our tests in GaN, this method's emission peaks were 0.15 to 0.9 eV too low.", "Not every starting structure settled in the search for a distortion that traps a hole at a charge of −1, so a lower state at a charge of 0 may have been missed.", "The size correction reaches 1.9 eV, so the energy at a charge of −3 is less sure. Only the nearest neighbours are listed, so longer bonds may be left out."], "on_the_method": {"known_error": "Twenty donors' levels were 0.15 eV from measured ones on average, but the seven deeper than 0.1 eV were 0.4 off and the worst 1.4; formation energies were 0.5 eV off for Schottky and Frenkel pairs, nearly all in halides, and a like calculation of neutral oxygen vacancies was 0.8 eV off."}}, "run_times": {"this_property": ["Our DFT code, r²SCAN single point, 2 runs (8 atoms): 8 s (36 k-points) and 11 s (147 k-points) on 4 vCPUs (AMD EPYC).", "Our DFT code, r²SCAN single point with band energies, 2 runs (8 atoms, 36 k-points): 7 s (bands at 3 k-points) and 16 s (bands at 39 k-points) on 4 vCPUs (AMD EPYC).", "Our DFT code, HSE06 single point with band energies (8 atoms, 75 k-points, bands at 2 k-points): 69 s on 16 vCPUs (AMD EPYC).", "Our DFT code, r²SCAN single point with band energies (8 atoms, 75 k-points, bands at 4 k-points): 9 s on 4 vCPUs (AMD EPYC).", "Our DFT code, r²SCAN DFPT Γ-point phonons, permittivity and Born charges with their ground state (8 atoms, 75 k-points, 6×6×6 k-mesh for the density and further k-points of its own for the field's response): 51 s on 16 vCPUs (AMD EPYC).", "pydefect, finite-size charge corrections, 22 runs: 2 s each on 4 vCPUs (AMD EPYC), summing to 44 s.", "Its runs, timed or not, include those on the perfect crystal, and any on an element, but not those behind its hull of competing phases."]}}